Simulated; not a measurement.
{"formula": "Sr2CuReO6", "space_group": "C2/m", "property": "relaxed structure and formation energy", "method": {"name": "r²SCAN", "program": "dft", "known_error": "On oxides and halides in our tests, it missed measured formation enthalpies by 0.07 eV per atom and volumes by 1% on average. Its competing phases and elements may have used any of our builds. Put on one zero, their energies agreed within 0.13 meV per atom in nine of ten, but about one magnetic run in fifty ended in another state."}, "notes": ["A learned potential took the relaxation's first steps, and DFT finished it. No distortion of lower symmetry was looked for, except any that an order of spins or orbitals brings, so the crystal may be unstable against one.", "The values with spin–orbit coupling rest on a further run, with no atom moved. All the others leave it out.", "The hull is built from a list of measured and predicted phases of these elements, in the same method. Most of those were relaxed by a learned potential and then loosely by DFT, which in a few left the potential's cell as it was.", "In our tests the cohesive energies of 22 transition metals missed by 0.4 eV per atom on average, and a compound carries its elements' errors in proportion.", "A label such as O1 counts that element's sites, in the structure's order.", "The formation energy is relative to fcc Sr (ferromagnetic in r²SCAN, unlike the real metal; the moments lower that metal by about 8 meV per Sr atom), fcc Cu, hcp Re and O₂ molecules.", "Our list of phases has no other structure of this formula, so none was compared.", "r²SCAN binds monovalent Cu in oxides too weakly against divalent Cu and the metal, by about 0.1 eV for each Cu atom in our test against measurement. So it makes Cu₂O unstable against CuO and Cu, though the real one is stable.", "Its two gaps alone don't show whether spin–orbit coupling has inverted the bands.", "r²SCAN puts Cu's and Ag's filled d levels too high, so such a compound's gap is typically 0.8 to 1.5 eV too narrow, and can close.", "With spin–orbit coupling a gap in r²SCAN is usually too narrow, unless the bands are inverted, so it needn't be nearer the real one than the gap without."], "caution": "Some of these results are doubtful; see the notes after them.", "values": {"formation_energy_eV_per_atom": -2.239, "energy_above_hull_meV_per_atom": 50, "cohesive_energy_eV_per_atom": 5.45, "band_gap_eV": 0.29, "gap_is_direct": true, "least_direct_gap_eV": 0.29, "density_g_per_cm3": 6.89, "volume_Å3_per_atom": 12.56, "magnetic_order": "none", "formation_energy_with_spin_orbit_eV_per_atom": -2.233, "band_gap_with_spin_orbit_eV": 0.19, "least_direct_gap_with_spin_orbit_eV": 0.2, "dimensions_of_bonding": 3, "is_polar": false, "nearest_neighbours_Å": {"Re–O": 1.89, "Cu–O": 2.13, "Sr–O": 2.47}, "neighbours": {"Sr": "11 O at 2.47 to 3.08 Å [1 more O at 3.25 Å]", "Cu": "6 O (2 at 2.13 and 4 at 2.16 Å) [CuO₆ octahedron, angles 86 to 94°]", "Re": "6 O at 1.89 Å [ReO₆ octahedron]", "O1": "1 Re at 1.89 Å, 1 Cu at 2.13 Å (Re–O–Cu 156°) and 3 Sr (1 at 2.47 and 2 at 2.83 Å)", "O2": "1 Re at 1.89 Å, 1 Cu at 2.16 Å (Re–O–Cu 162°) and 4 Sr (2 at 2.57 to 2.59 and 2 at 3.02 to 3.08 Å)"}, "shortest_distances_of_other_pairs_Å": {"Sr–Cu": 3.41, "Sr–Re": 3.42, "Sr–Sr": 3.92, "Cu–Re": 3.93}, "lowest_mixture_of_other_formulas": [{"formula": "Sr5Re2O12", "space_group": "R-3c", "share_of_atoms": 0.713, "formation_energy_eV_per_atom": -2.682, "structure_is_from": "the Materials Project"}, {"formula": "SrRe2O8", "space_group": "R-3", "share_of_atoms": 0.138, "formation_energy_eV_per_atom": -2.192, "structure_is_by_analogy": true}, {"formula": "CuO", "space_group": "C2/c", "share_of_atoms": 0.1, "formation_energy_eV_per_atom": -0.771, "structure_is_from": "the Materials Project"}, {"formula": "Cu", "share_of_atoms": 0.05}], "energy_above_that_mixture_meV_per_atom": 50}, "structure": {"cell": {"a": 9.672, "b": 5.586, "c": 5.719, "beta": 125.59}, "sites": [["Sr", "4i", 0.2509, 0, 0.7465], ["Cu", "2a", 0, 0, 0], ["Re", "2d", 0, 0.5, 0.5], ["O", "4i", 0.2659, 0, 0.1926], ["O", "8j", 0.0402, 0.2625, 0.3112]], "relaxed_in": "r²SCAN", "before_relaxation": {"source": "a calculated one from the Alexandria database", "space_group": "C2/m", "cell": {"a": 9.846, "b": 5.624, "c": 5.749, "beta": 124.87}, "sites": [["Sr", "4i", 0.2504, 0, 0.7423], ["Cu", "2a", 0, 0, 0], ["Re", "2d", 0, 0.5, 0.5], ["O", "4i", 0.2702, 0, 0.1908], ["O", "8j", 0.0437, 0.2607, 0.3134]]}}, "notes_on_the_results": {"notes": ["With a gap as narrow as this crystal's, r²SCAN can put the wrong valley lowest, as it does in Ge.", "Through its 11 O, Sr shares faces with 4 Sr, 3 Cu and 3 Re, edges with 2 Sr, 1 Cu and 1 Re, and corners with 10 Sr. Through its 6 O, Cu shares faces with 6 Sr, edges with 2 Sr, and corners with 6 Re. Through its 6 O, Re shares faces with 6 Sr, edges with 2 Sr, and corners with 6 Cu.", "No lower state came from starting with parallel or opposed spins.", "The band gap is direct, at the zone-boundary point k = (0, 0, 0.5). Here k is in the reciprocal axes of the conventional cell."]}, "run_times": {"relaxation_and_ground_state": ["The learned potential PET-MAD, first guess at the structure, which DFT may not use (10 atoms): 8 s on 4 vCPUs (AMD EPYC).", "r²SCAN single point, 11 runs (10 atoms): from 7 s (105 k-points, light settings) to 30 s (384 k-points) on 4 vCPUs (Intel Xeon), summing to 2.3 min.", "r²SCAN single point, 5 runs (20 atoms, spin-polarised, light settings): from 10 s (60 k-points) to 16 s (64 k-points) on 16 vCPUs (Intel Xeon), summing to 63 s.", "r²SCAN relaxation (10 atoms, 144 k-points, 6 steps): 8 s on 16 vCPUs (Intel Xeon).", "r²SCAN single point with band energies (10 atoms, 192 k-points, bands at 292 k-points): 15 s on 16 vCPUs (Intel Xeon).", "r²SCAN single point with band energies, 2 runs (10 atoms, 192 k-points): 10 s (bands at 15 k-points) and 20 s (bands at 67 k-points) on 4 vCPUs (Intel Xeon).", "r²SCAN+SOC single point with band energies, 2 runs (10 atoms, 105 k-points): 11 s (bands at 8 k-points) and 11 s (with a search for the band edges over many further k-points) on 16 vCPUs (Intel Xeon).", "Together these used 40 vCPU-minutes."]}}